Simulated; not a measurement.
{"formula": "Sr2Ni2AsP", "space_group": "P-6m2", "property": "orbital make-up of the electronic states", "method": {"name": "r²SCAN, with Löwdin's projections of the states", "program": "our DFT code", "known_error": "In our tests on 61 crystals, our DFT code and VASP agreed within 0.05 eV on a centre and 1 point on a share nine times in ten, but another choice of orbitals often changes a share by 10 to 60% of itself, and typically moves a centre by 0.1 eV, or by 0.3 for an early metal's d and 0.7 for a metal's p."}, "notes": ["Our DFT code projects the states on free atoms' orbitals, made orthogonal by Löwdin's method, and our own script averages over energy, so counts and shares are approximate.", "A shell's centre is the mean energy of the middle 80% of its filled states, over all its element's atoms, and its marks are the means around their 10% and 90% points. Its count includes its share of the bonds, so a formally empty shell has one too.", "Energies are from the Fermi level, and states are counted down to −12 eV, or −17 for As 4s, As 4p and P 3p. A shell may have gaps between its marks, so its centre is a mean and needn't be a level. Weight in a distant band can pull a mark far out, and the centre too.", "Densities of states are of both spins, and are converged to about 5%, except beside narrow peaks and in dips. Those at the Fermi level are averaged over about 0.1 eV, so beside a steep edge they take in its tail.", "The rest of the states lies in shells that aren't named, such as most elements' outer s, or in no orbital, as between the atoms. Most metals' empty p shells aren't projected on, so their neighbours' counts and shares take in part of that weight.", "The empty d shell of Sr is projected on for the shares, and not for the counts.", "The d shell of Sr is wide enough to take in part of the neighbours' states, so its weight at the Fermi level can be too high."], "caution": "The crystal's structure or ground state is in some doubt; see the notes after the results.", "values": {"filled_shells": {"Ni 3d": {"electrons_per_atom": 9.0, "centre_eV": -1.47, "lower_mark_eV": -3.2, "upper_mark_eV": -0.5}, "As 4s": {"electrons_per_atom": 1.7, "centre_eV": -11.01, "lower_mark_eV": -11.5, "upper_mark_eV": -8.6}, "As 4p": {"electrons_per_atom": 4.4, "centre_eV": -3.03, "lower_mark_eV": -4.7, "upper_mark_eV": -0.5}, "P 3p": {"electrons_per_atom": 4.4, "centre_eV": -3.01, "lower_mark_eV": -4.6, "upper_mark_eV": -0.5}}, "states_at_the_fermi_level_per_eV_per_atom": 0.69, "mean_states_per_eV_per_atom_in_ranges_from_the_fermi_level": {"−1.5 to 0 eV": 1.7, "−0.3 to 0 eV": 1.16, "0 to 0.3 eV": 0.4, "0 to 1.5 eV": 0.34}, "shares_at_the_fermi_level_percent": {"Ni 3d": 56, "As 4p": 14, "P 3p": 12, "Sr 4d": 12, "the rest": 5}, "states_at_the_fermi_level_per_eV_per_atom_of_its_element": {"Sr 4d": 0.25, "Ni 3d": 1.17, "As 4s": 0.018, "As 4p": 0.59, "P 3p": 0.52}}, "structure": {"cell": {"a": 3.982, "c": 9.049}, "sites": [["Sr", "2g", 0, 0, 0.2429], ["Ni", "1c", "1/3", "2/3", 0], ["Ni", "1f", "2/3", "1/3", 0.5], ["As", "1d", "1/3", "2/3", 0.5], ["P", "1e", "2/3", "1/3", 0]], "relaxed_in": "r²SCAN", "starting_structure": "a calculated one from the Open Quantum Materials Database"}, "ground_state": {"method": "r²SCAN", "program": "our DFT code", "energy_above_hull_meV_per_atom": 68, "magnetic_order": "ferromagnetic", "kind_of_order_is_decided_in_this_method": false}, "notes_on_the_results": {"notes": ["Within 1.5 eV of the Fermi level the density of states, per eV and atom and averaged over about 0.1 eV, is highest (4.72) at −1.40 eV. It stays above half of that from −1.53 to −1.23 eV, which reaches beyond those 1.5 eV. Within 1.5 eV of the Fermi level it is lowest (0.22) at +0.55 eV.", "The remaining notes are on the crystal's structure and ground state.", "The magnetic order is undecided, since the lowest states are too close to rank with confidence. DFT often gives a metal weak moments that the real one lacks, so this one's may not be real."]}, "run_times": {"this_property": ["Our DFT code, r²SCAN single point with density of states, 6 runs (6 atoms, 2,888-point k-mesh for the density of states, spin-polarised): from 51 s (400 k-points) to 2.5 min (1,536 k-points) on 16 vCPUs (AMD EPYC), summing to 11 min.", "Of these, the runs added for the analysis of the shells (methods run: r²SCAN) used 85 vCPU-minutes.", "Of these, the runs added for the analysis of the Fermi level (methods run: r²SCAN) used 88 vCPU-minutes.", "A calculation may also rest on runs that weren't added for it."]}}